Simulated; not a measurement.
{"formula": "Na2Ba3PaS6", "space_group": "C2/m", "property": "refractive index and optical absorption", "method": {"name": "r²SCAN+rVV10 by independent particles, moved to HSE06's gap, without excitons, local fields, phonons or spin–orbit coupling", "program": "dft", "known_error": "We have no test on magnets, and in our tests on 54 other crystals with direct gaps over 1.2 eV, it missed the refractive index measured below the gap by 3% on average."}, "notes": ["Spin–orbit coupling, which is left out, splits a partly filled f shell, and may change the gap and this spectrum markedly.", "The onsets share the error of HSE06's gap. We have no test on such magnets, and in our tests on four magnetic dioxides of actinides HSE06 missed the measured gap by 0.3 eV on average.", "Coordinates of k are in the reciprocal axes of the conventional cell.", "The remaining notes are on the crystal's structure and ground state.", "Few compounds of Pa have been made, so a missing competing phase is likelier than usual.", "A partly filled 5f shell has several states in r²SCAN, and a calculation can end in one that is up to 0.1 eV per atom above the lowest, with another gap and another ranking of the magnetic orders.", "r²SCAN puts the filled 5f levels of protactinium too high and the empty ones too low, so the real gap may be much wider than r²SCAN's.", "With spin–orbit coupling a gap in r²SCAN+rVV10 is usually too narrow, so it needn't be nearer the real one than the gap without.", "r²SCAN+rVV10 can choose the wrong magnetic order, or give one to a crystal that really has none."], "caution": "Some of these results are doubtful; see the notes after them.", "structure": {"cell": {"a": 7.455, "b": 12.897, "c": 7.372, "beta": 109.26}, "sites": [["Na", "4g", 0, 0.165, 0], ["Ba", "2c", 0, 0, 0.5], ["Ba", "4h", 0, 0.3258, 0.5], ["Pa", "2b", 0, 0.5, 0], ["S", "4i", 0.2696, 0, 0.2299], ["S", "8j", 0.2298, 0.345, 0.2222]], "relaxed_in": "r²SCAN+rVV10", "starting_structure": "a calculated one from the Alexandria database"}, "values": {"refractive_index_at_long_wavelengths": 2.1, "electronic_permittivity": 4.42, "refractive_index_at_589_nm": 2.2, "refractive_index_at_589_nm_by_polarisation": {"at 3° from a": 2.17, "along b": 2.19, "nearly perpendicular to the ab plane": 2.23}, "birefringence_at_long_wavelengths": 0.037, "birefringence_at_589_nm": 0.053, "abbe_number": null, "onset_of_direct_absorption_at_1_per_μm_eV": 2.26, "onset_above_band_gap_eV": 0.36, "onset_of_direct_absorption_at_10_per_μm_eV": 4.39, "direct_absorption_at_589_nm_per_μm": 0.66, "efficiency_of_an_ideal_solar_cell_0.5_μm_thick_by_direct_absorption_percent": 13.8}, "ground_state": {"method": "r²SCAN+rVV10", "program": "dft", "energy_above_hull_meV_per_atom": 50, "magnetic_order": "ferromagnetic", "kind_of_order_is_decided_in_this_method": false}, "notes_on_the_results": {"notes": ["Every transition is moved up by 1.37 eV, which makes the least direct gap 1.91 eV, as in HSE06. That is also its band gap, to within 0.02 eV.", "The transition across r²SCAN+rVV10's least direct gap, at the zone-boundary point k = (0, 1, 0), is weak: its Kane energy 2|p|²/m is 0.02 eV, as a mean over polarisations. The first transition at that point whose mean Kane energy is 1 eV or more lies 2.48 eV higher.", "Direct absorption that is under 1 per μm, but can still matter in a thick piece, begins at the least direct gap of 1.91 eV.", "Some polarisation reaches 1 per μm at 1.95 eV, and each has done so by 3.29 eV. But they don't all reach it at once until 4.26 eV.", "Up to 9 eV, the mean ε₂, smoothed by 0.1 eV, has peaks of 0.22 at 2.4 eV and 4.6 at 5.3 eV.", "Light of 589 nm lies above the direct gap, so the index there is the real part of a complex one, which we haven't tested and which can change fast with the wavelength. The mean index doesn't rise from 656 nm to 486, where it is 2.20 and 2.19, so it has no Abbe number.", "Sunlight (AM1.5G) offers 16.9 mA/cm² above the band gap of 1.90 eV, of which a film 500 nm thick on a mirror, with no reflection at its front, absorbs 9.5. With only the radiative loss of a perfect absorber with that gap, a film's efficiency would be 13.8%. That is as uncertain as the absorption near the edge.", "The shift exceeds the gap that it corrects, so the strength of the absorption near the edge is uncertain. Where that absorption is strong, the index is uncertain too, even at long wavelengths. In a magnet one shift for all transitions is crude, and those within an ion's own shell, which colour many such crystals, are missing. With Pa, spin–orbit coupling could lower the edge by anything from almost nothing to about 1.2 eV, and no value from this spectrum is corrected for that. If p, d or f levels of Pa form a band edge, spin–orbit coupling mixes them, which can brighten a weak or forbidden transition, though not one that parity forbids, and can shrink the spread between polarisations. r²SCAN+rVV10 misplaces the f levels of Pa, so the transitions from or to them are unreliable.", "The remaining notes are on the crystal's structure and ground state.", "The ground state's moments on protactinium are the spins alone, without the orbital moments that spin–orbit coupling brings. The real moments on protactinium, and their order, may be quite different, or they may vanish.", "The magnetic order is undecided, since the lowest states are too close to rank with confidence. The spins lie 7.4 Å or more apart and hardly couple, so they would be paramagnetic at all but the lowest temperatures.", "The gap depends on the order: in r²SCAN+rVV10 and on the same k-points, another state, with opposed spins and no net moment, has a gap that is 0.06 eV wider."]}, "run_times": {"this_property": ["HSE06 single point with band energies, 2 runs (12 atoms, 3×3×3 k-mesh, bands at 6 k-points, spin-polarised): 5.4 to 8.1 min each on 16 vCPUs (Intel Xeon).", "PBEsol+U single point, 2 runs (12 atoms, 8 k-points, spin-polarised): 6 to 7 s each on 4 vCPUs (AMD EPYC).", "PBEsol+U search for the lowest filling of the orbitals (12 atoms, 8 k-points, spin-polarised, light settings): 5 s on 4 vCPUs (AMD EPYC).", "r²SCAN+rVV10 single point with independent-particle optics, 2 runs (12 atoms, 180 k-points, spin-polarised): 56 s (1 k-point for the optics, 46 empty bands) and 13 min (87 empty bands, k·p interpolation between the k-points) on 16 vCPUs (Intel Xeon).", "Together these used 7.4 vCPU-hours."]}}